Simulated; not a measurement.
{"formula": "YbGe(PO4)2", "space_group": "C2/c", "property": "magnetic ground state among collinear orders", "method": {"name": "r²SCAN", "program": "dft", "known_error": "On compounds of Ce, Yb and the actinides in our tests, it told rightly whether a magnet has a net moment or is an antiferromagnet in 29 of 41, and gave moments to 30 of 43 that have no magnetic order. Its competing phases and elements may have used any of our builds. Put on one zero, their energies agreed within 0.13 meV per atom in nine of ten, but about one magnetic run in fifty ended in another state."}, "notes": ["The values leave out spin–orbit coupling.", "r²SCAN binds trivalent Yb too weakly, by about 0.6 eV for each Yb atom beyond its usual error, and divalent YbCl₂ by 0.4, in our tests against measurement."], "caution": "Some of these results are doubtful; see the notes after them.", "values": {"magnetic_order": "none", "kind_of_order_is_decided_in_this_method": true, "net_moment_μB_per_formula_unit": 0.0}, "structure": {"cell": {"a": 15.767, "b": 5.086, "c": 7.816, "beta": 116.69}, "sites": [["Yb", "4e", 0, 0.6649, 0.25], ["Ge", "4c", 0.25, 0.25, 0], ["P", "8f", 0.1425, 0.2353, 0.2568], ["O", "8f", 0.0452, 0.2807, 0.0942], ["O", "8f", 0.1421, 0.032, 0.8556], ["O", "8f", 0.1616, 0.4631, 0.4042], ["O", "8f", 0.2251, 0.2268, 0.2062]], "relaxed_in": "r²SCAN", "starting_structure": "a guess, made by putting other elements into another crystal's structure, and relaxing or resizing it with learned potentials"}, "ground_state": {"method": "r²SCAN", "program": "dft", "energy_above_hull_meV_per_atom": 80}, "notes_on_the_results": {"notes": ["No moments survive from a start with parallel spins.", "r²SCAN puts ytterbium's filled 4f states too high, which often closes a gap. In that functional the crystal's electrons nearly fill whole bands, so the real one may well be a semiconductor.", "Spin–orbit coupling takes the ground state's density of states at the Fermi level from 0.17 to 0.00 per eV per atom."]}}